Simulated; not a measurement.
{"formula": "Na3UI2Br6", "space_group": "C2/m", "property": "orbital make-up of the electronic states", "method": {"name": "r²SCAN+U (U = 1 eV on uranium), with Löwdin's projections of the states", "program": "dft", "known_error": "We haven't tested it with a U on an f shell, and without a U another choice of orbitals often changes a share by 10 to 60% of itself, and typically moves a centre by 0.1 eV, or by 0.3 for an early metal's d and 0.7 for a metal's p."}, "notes": ["The DFT code projects the states on free atoms' orbitals, made orthogonal by Löwdin's method, and our own script averages over energy, so counts and shares are approximate.", "A shell's centre is the mean energy of the middle 80% of its filled states, over all its element's atoms, and its marks are the means around their 10% and 90% points. Its count includes its share of the bonds, so a formally empty shell has one too.", "Energies are from the valence-band top, and states are counted down to −12 eV, or −17 for U 6d, I 5p and Br 4p. A shell may have gaps between its marks, so its centre is a mean and needn't be a level. Weight in a distant band can pull a mark far out, and the centre too.", "The U lowers the filled states of the shell that it acts on and raises the empty ones, so these figures depend on its size.", "In reality the 5f states of U are much changed by spin–orbit coupling and by correlation, which are left out, so their figures are only a rough guide.", "The shares of the highest filled and the lowest empty state are means over any states that are degenerate with them. Those within 0.3 eV can differ, since a flatter band nearby can outweigh that state.", "The rest of the states lies in shells that aren't named, such as most elements' outer s, or in no orbital, as between the atoms. Most metals' empty p shells aren't projected on, so their neighbours' counts and shares take in part of that weight.", "The d shell of U is wide enough to take in part of the neighbours' states, so its weight in the filled states can be too high.", "These states are calculated without spin–orbit coupling, which would split Br 4p and I 5p.", "The remaining notes are on the crystal's structure and ground state.", "The ground state's moments on uranium are the spins alone, without the orbital moments that spin–orbit coupling brings. The real moments on uranium, and their order, may be quite different, or they may vanish.", "In our tests on UO₂, CeO₂ and CeF₃, the gap in r²SCAN+U was about 1 to 3 eV too narrow (against the measured gaps in Chen and Kaltsoyannis, J. Phys. Chem. C 126, 11426, 2022; Lukens et al., Chemical Science, 2023; and Itoh et al., Journal of Luminescence, 2009).", "With spin–orbit coupling a gap in r²SCAN+U is usually too narrow, so it needn't be nearer the real one than the gap without.", "r²SCAN+U can choose the wrong magnetic order, or give one to a crystal that really has none."], "caution": "The crystal's structure or ground state is in some doubt; see the notes after the results.", "structure": {"cell": {"a": 15.39, "b": 8.681, "c": 6.399, "beta": 90.92}, "sites": [["Na", "2a", 0, 0, 0], ["Na", "4f", 0.25, 0.25, 0.5], ["U", "2d", 0, 0.5, 0.5], ["I", "4i", 0.177, 0, 0.2119], ["Br", "4i", 0.3573, 0, 0.7417], ["Br", "8j", 0.0746, 0.2785, 0.7406]], "relaxed_in": "r²SCAN+U (U = 1 eV on uranium)", "starting_structure": "a calculated one from the Alexandria database"}, "values": {"filled_shells": {"U 6d": {"electrons_per_atom": 2.5, "centre_eV": null, "lower_mark_eV": null, "upper_mark_eV": -2.7}, "U 5f": {"electrons_per_atom": 2.7, "centre_eV": -1.84, "lower_mark_eV": -2.4, "upper_mark_eV": -1.0}, "I 5p": {"electrons_per_atom": 5.7, "centre_eV": -0.32, "lower_mark_eV": -0.9, "upper_mark_eV": 0.0}, "Br 4p": {"electrons_per_atom": 5.2, "centre_eV": -2.39, "lower_mark_eV": -3.5, "upper_mark_eV": -1.5}}, "shares_within_0.3_eV_of_the_valence_band_top_percent": {"I 5p": 92, "Br 4p": 4, "U 5f": 2, "the rest": 2}, "shares_within_0.3_eV_of_the_conduction_band_bottom_percent": {"U 5f": 70, "Br 4p": 26, "I 5p": 3, "the rest": 2}, "shares_of_the_highest_filled_state_percent": {"I 5p": 94, "Br 4p": 3, "U 5f": 2, "the rest": 1}, "shares_of_the_lowest_empty_state_percent": {"U 5f": 71, "Br 4p": 22, "I 5p": 3, "the rest": 4}, "other_spins_edge_below_the_valence_band_top_eV": 0.0, "other_spins_edge_above_the_conduction_band_bottom_eV": 0.72, "top_and_bottom_have_opposite_spins": true}, "ground_state": {"method": "r²SCAN+U", "program": "dft", "energy_above_hull_meV_per_atom": 79, "magnetic_order": "ferromagnetic", "kind_of_order_is_decided_in_this_method": false}, "notes_on_the_results": {"notes": ["Part of U 6d lies far down, among the s bands, which pull its lower mark down to −14.7 eV, and can pull its centre too, which comes out at −4.89 eV, so neither is given as a value.", "The remaining notes are on the crystal's structure and ground state.", "The magnetic order is undecided, since the lowest states are too close to rank with confidence.", "The electrons with a U may settle in several states, and this is the lowest that a search found in this cell."]}, "run_times": {"this_property": ["r²SCAN+U single point with density of states (12 atoms, 80 k-points, 576-point k-mesh for the density of states, spin-polarised): 2.4 min on 16 vCPUs (Intel Xeon)."]}}